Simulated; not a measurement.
{"material": "amorphous Si₀.₈In₀.₂O₁.₉ on In₂AsP", "family": "amorphous insulators on silicon, germanium and other cubic channels", "design": {"channel": "In2AsP", "host": "Si", "guest": "In", "share": 0.2, "nitrogen": 0}, "what": "one periodic stack of amorphous Si₀.₈In₀.₂O₁.₉ and In₂AsP(001), with two interfaces", "formula": "In60As20O126P20Si48", "method": "A stack is periodic, with two abrupt interfaces on In₂AsP(001), and has no native oxide, interlayer, hydrogen or fixed charge. Both of the channel's faces end in In. The insulator has just enough extra anions to take the electrons of the faces' cut bonds. The channel is an unstrained, ordered cell of eight atoms, and not a random alloy. The insulator was melted and quenched between the faces by the learned potential PET-MAD, with every mass set to 25 u, under restraints that keep the channel whole, its back bonds free of anions, the anions apart and the film unpolarised. Then r²SCAN relaxed it for up to about eight steps at one k-point, with the channel's inner planes held, and lined up the two sides by the potentials at their atoms. The insulator's edges are medians over 6 cells of the glass alone, which PET-MAD quenched and r²SCAN relaxed. They are from PBE0 with 1/ε∞ of exact exchange, in one snapshot of PET-MAD's zero-point and 300 K vibrations. The channel's edges are HSE06's at r²SCAN's lattice, with the valence edge raised as spin–orbit coupling raises r²SCAN's. The code is our DFT code, but for the channel's lattice and spin–orbit shift and the glass's ε∞, which are VASP's.", "check_against_measurements": {"summary": "This method failed its check, against internal photoemission from one group on 12 channels and photoemission from seven groups on silicon. Between channels, a change in the insulator's conduction edge over the channel's valence edge was 0.68 eV off (root mean square), where 0.5 was allowed and predicting no change gives 0.70. A change of insulator was 0.69 eV off for electrons, against 0.64, and 0.87 for holes, against 0.92. Without silica, both were about twice as far off as predicting no change. Against internal photoemission, the conduction edges of insulators other than silica lay 0.5 eV too low on silicon, on average, and 0.5 eV too high on germanium. Barriers for holes were 0.7 eV too high on average, and Al₂O₃'s and HfO₂'s on silicon 0.9 to 2.3 eV too high. Nine of the alloy channels weren't compared, SiGe among them. The channel's gap, which the barrier for electrons subtracts, is unchecked, as are the density, the permittivity and the bonds.", "properties": {}}, "caveats": ["The potential feels no long-range field, and it sets where the ions near the interface end up, and so the interface's dipole. Melting eight pairs again in r²SCAN moved their mean barriers by up to 0.7 eV, and the standard errors leave that out.", "A stack has a gap if r²SCAN gives it over 0.3 eV at its one k-point. The others are averaged in, and the mean is unsound if they are the majority.", "By our own rule, a cell is partly crystallised if its cations' strongest Bragg peak is over half a perfect crystal's. Glassy ones have 0.15 to 0.4 of it, and some lie between.", "The hybrid's gaps of these glasses can miss those of real films by about 2 eV either way. Silica's is 9.9 eV against a measured 8.9 (Afanas'ev and Stesmans, 2000)."], "this_stack": {"electron_barrier_ev": 2.852, "hole_barrier_ev": 3.498, "r2scan_gap_at_one_k_point_ev": 1.421}, "mean_of_all_stacks": {"electron_barrier_ev": 2.47, "hole_barrier_ev": 3.878, "percent_with_a_gap": 60.0}, "partly_crystallised": false, "strongest_bragg_peak_of_the_cations": 0.159, "mean_atom_of_the_channel_faces": {"bonds_to_insulator_anions": 2.438, "bonds_to_insulator_cations": 0.25, "bonds_along_the_face": 0.0, "share_with_under_four_bonds": 0.0}, "largest_force_left_ev_angstrom": 0.086, "quench_ps": 13.8, "structure_from_learned_potential": {"lattice_angstrom": [[12.012, 0.0, 0.0], [0.0, 12.012, 0.0], [0.0, 0.0, 34.236]], "sites_fractional": [["In", 0.0318, 0.0086, 0.4302], ["In", 0.2086, 0.2419, 0.4568], ["In", 0.0239, 0.5173, 0.4435], ["In", 0.2537, 0.7565, 0.4153], ["In", 0.5057, 0.0154, 0.4314], ["In", 0.7504, 0.255, 0.4301], ["In", 0.4607, 0.4999, 0.4606], ["In", 0.7749, 0.7732, 0.4276], ["P", 0.1297, 0.3752, 0.4009], ["As", 0.3633, 0.149, 0.3994], ["P", 0.1237, 0.8818, 0.3823], ["As", 0.3952, 0.6085, 0.3936], ["P", 0.6187, 0.3914, 0.398], ["As", 0.8827, 0.1242, 0.3916], ["P", 0.6279, 0.8826, 0.3915], ["As", 0.883, 0.6159, 0.3952], ["In", 0.01, 0.2567, 0.3516], ["In", 0.2597, 0.016, 0.3499], ["In", 0.9986, 0.7449, 0.348], ["In", 0.2488, 0.4956, 0.3523], ["In", 0.5072, 0.2592, 0.354], ["In", 0.7513, 0.0052, 0.3484], ["In", 0.508, 0.7494, 0.35], ["In", 0.741, 0.495, 0.3512], ["P", 0.125, 0.125, 0.307], ["As", 0.375, 0.375, 0.307], ["P", 0.125, 0.625, 0.307], ["As", 0.375, 0.875, 0.307], ["P", 0.625, 0.125, 0.307], ["As", 0.875, 0.375, 0.307], ["P", 0.625, 0.625, 0.307], ["As", 0.875, 0.875, 0.307], ["In", 0.004, 0.0, 0.2631], ["In", 0.246, 0.25, 0.2631], ["In", 0.004, 0.5, 0.2631], ["In", 0.246, 0.75, 0.2631], ["In", 0.504, 0.0, 0.2631], ["In", 0.746, 0.25, 0.2631], ["In", 0.504, 0.5, 0.2631], ["In", 0.746, 0.75, 0.2631], ["P", 0.125, 0.375, 0.2193], ["As", 0.375, 0.125, 0.2193], ["P", 0.125, 0.875, 0.2193], ["As", 0.375, 0.625, 0.2193], ["P", 0.625, 0.375, 0.2193], ["As", 0.875, 0.125, 0.2193], ["P", 0.625, 0.875, 0.2193], ["As", 0.875, 0.625, 0.2193], ["In", 0.004, 0.25, 0.1754], ["In", 0.246, 0.0, 0.1754], ["In", 0.004, 0.75, 0.1754], ["In", 0.246, 0.5, 0.1754], ["In", 0.504, 0.25, 0.1754], ["In", 0.746, 0.0, 0.1754], ["In", 0.504, 0.75, 0.1754], ["In", 0.746, 0.5, 0.1754], ["P", 0.125, 0.125, 0.1316], ["As", 0.375, 0.375, 0.1316], ["P", 0.125, 0.625, 0.1316], ["As", 0.375, 0.875, 0.1316], ["P", 0.625, 0.125, 0.1316], ["As", 0.875, 0.375, 0.1316], ["P", 0.625, 0.625, 0.1316], ["As", 0.875, 0.875, 0.1316], ["In", 0.0031, 0.0004, 0.0853], ["In", 0.2411, 0.2517, 0.0885], ["In", 0.0042, 0.5004, 0.0877], ["In", 0.2482, 0.7443, 0.0879], ["In", 0.5079, 0.9974, 0.0891], ["In", 0.7434, 0.2551, 0.089], ["In", 0.4983, 0.507, 0.0896], ["In", 0.7405, 0.7614, 0.0872], ["P", 0.1236, 0.3743, 0.0423], ["As", 0.3652, 0.1124, 0.0492], ["P", 0.121, 0.8594, 0.0468], ["As", 0.3826, 0.6303, 0.0407], ["P", 0.6232, 0.3871, 0.0473], ["As", 0.8824, 0.1484, 0.0447], ["P", 0.6328, 0.8969, 0.0397], ["As", 0.8762, 0.6347, 0.0471], ["In", 0.0226, 0.2452, 0.9927], ["In", 0.2344, 0.9946, 0.0039], ["In", 0.009, 0.7372, 0.9975], ["In", 0.2746, 0.4733, 0.0042], ["In", 0.4998, 0.2459, 0.0158], ["In", 0.7487, 0.0492, 0.9982], ["In", 0.4905, 0.7882, 0.9991], ["In", 0.7254, 0.5335, 0.0069], ["O", 0.0673, 0.2655, 0.5011], ["O", 0.9419, 0.9622, 0.8129], ["O", 0.0143, 0.4169, 0.9503], ["O", 0.6892, 0.2389, 0.6726], ["Si", 0.6785, 0.0489, 0.5957], ["Si", 0.4925, 0.4917, 0.6795], ["Si", 0.9904, 0.2474, 0.7653], ["O", 0.6541, 0.8, 0.6953], ["O", 0.2732, 0.7777, 0.5879], ["O", 0.4861, 0.3889, 0.9288], ["O", 0.2232, 0.9542, 0.8033], ["O", 0.981, 0.17, 0.7273], ["In", 0.2449, 0.8305, 0.9321], ["O", 0.0758, 0.0697, 0.9987], ["O", 0.8417, 0.0904, 0.8666], ["O", 0.7072, 0.3601, 0.5815], ["O", 0.4714, 0.693, 0.8245], ["Si", 0.4271, 0.4519, 0.5911], ["Si", 0.3712, 0.8577, 0.4823], ["Si", 0.568, 0.9065, 0.8185], ["Si", 0.5189, 0.4934, 0.9011], ["O", 0.5103, 0.718, 0.7457], ["O", 0.8335, 0.6712, 0.6925], ["Si", 0.5367, 0.7349, 0.6999], ["O", 0.9833, 0.31, 0.6725], ["In", 0.1033, 0.3385, 0.9062], ["Si", 0.7567, 0.6928, 0.5862], ["O", 0.4687, 0.4396, 0.6361], ["O", 0.1397, 0.0795, 0.4697], ["O", 0.3639, 0.3251, 0.9886], ["O", 0.1243, 0.0445, 0.579], ["Si", 0.9968, 0.4097, 0.6423], ["Si", 0.1935, 0.5174, 0.6188], ["Si", 0.793, 0.1545, 0.905], ["O", 0.9811, 0.5798, 0.7409], ["O", 0.8977, 0.948, 0.5969], ["O", 0.8854, 0.3184, 0.4584], ["Si", 0.5051, 0.8946, 0.9045], ["O", 0.4795, 0.3363, 0.4751], ["Si", 0.2756, 0.5543, 0.9081], ["O", 0.0807, 0.1673, 0.7895], ["O", 0.9576, 0.6291, 0.95], ["Si", 0.3895, 0.2227, 0.5446], ["Si", 0.5613, 0.2392, 0.4887], ["O", 0.3239, 0.9047, 0.7374], ["O", 0.352, 0.0381, 0.6467], ["O", 0.3056, 0.5123, 0.4892], ["O", 0.7672, 0.7922, 0.489], ["In", 0.5192, 0.4482, 0.8077], ["O", 0.4464, 0.142, 0.7841], ["O", 0.5419, 0.6176, 0.6759], ["O", 0.5947, 0.4529, 0.8654], ["Si", 0.8444, 0.9093, 0.4897], ["O", 0.8705, 0.2458, 0.7864], ["O", 0.0674, 0.8138, 0.5734], ["O", 0.0694, 0.0856, 0.8594], ["Si", 0.9593, 0.6238, 0.6966], ["O", 0.2523, 0.6529, 0.8493], ["O", 0.2701, 0.2657, 0.9134], ["O", 0.6558, 0.1567, 0.9048], ["O", 0.2255, 0.5504, 0.6623], ["O", 0.0336, 0.9304, 0.6506], ["Si", 0.7482, 0.2697, 0.5493], ["Si", 0.8944, 0.9775, 0.6437], ["O", 0.1855, 0.5115, 0.7375], ["O", 0.2095, 0.0058, 0.9354], ["O", 0.5437, 0.788, 0.9329], ["O", 0.4554, 0.7469, 0.5454], ["O", 0.885, 0.5078, 0.8907], ["O", 0.7337, 0.7503, 0.6277], ["O", 0.5033, 0.8961, 0.4822], ["Si", 0.5619, 0.1279, 0.9363], ["Si", 0.3181, 0.8208, 0.7009], ["O", 0.4454, 0.1136, 0.8623], ["In", 0.184, 0.0328, 0.6341], ["Si", 0.3682, 0.8374, 0.5626], ["O", 0.0914, 0.5435, 0.8078], ["O", 0.2809, 0.2223, 0.516], ["O", 0.5985, 0.5827, 0.922], ["Si", 0.9487, 0.0145, 0.8554], ["O", 0.9792, 0.5245, 0.6659], ["O", 0.435, 0.9289, 0.5865], ["O", 0.0536, 0.9018, 0.7277], ["Si", 0.2693, 0.5645, 0.7063], ["O", 0.0584, 0.8338, 0.95], ["O", 0.4394, 0.8121, 0.6802], ["O", 0.6539, 0.7062, 0.5549], ["O", 0.6554, 0.2044, 0.7641], ["O", 0.2928, 0.7493, 0.7875], ["O", 0.0392, 0.6927, 0.8633], ["O", 0.214, 0.8634, 0.6734], ["Si", 0.5402, 0.64, 0.5406], ["O", 0.283, 0.4539, 0.9422], ["O", 0.906, 0.8966, 0.4476], ["Si", 0.3706, 0.3215, 0.9399], ["Si", 0.7779, 0.4396, 0.6105], ["Si", 0.696, 0.3597, 0.691], ["O", 0.3653, 0.5289, 0.7957], ["O", 0.3844, 0.4958, 0.7073], ["Si", 0.7503, 0.2971, 0.7731], ["Si", 0.3459, 0.6495, 0.8134], ["O", 0.8334, 0.0809, 0.9442], ["O", 0.3008, 0.4977, 0.5916], ["Si", 0.4255, 0.0481, 0.6087], ["O", 0.9606, 0.9268, 0.8918], ["In", 0.0751, 0.9779, 0.7778], ["O", 0.4266, 0.3391, 0.5651], ["O", 0.3317, 0.9073, 0.4412], ["Si", 0.0735, 0.5026, 0.7629], ["Si", 0.5691, 0.101, 0.7694], ["O", 0.7637, 0.7441, 0.9183], ["Si", 0.7688, 0.7746, 0.6725], ["O", 0.3994, 0.5458, 0.8882], ["Si", 0.9508, 0.3374, 0.499], ["O", 0.8632, 0.75, 0.5663], ["Si", 0.6518, 0.6986, 0.9368], ["O", 0.6223, 0.5722, 0.7876], ["In", 0.0283, 0.0228, 0.9404], ["O", 0.1227, 0.6191, 0.6005], ["Si", 0.1246, 0.6015, 0.8489], ["O", 0.7086, 0.3702, 0.8096], ["O", 0.6751, 0.285, 0.5095], ["O", 0.1359, 0.1505, 0.6723], ["O", 0.3413, 0.8648, 0.9828], ["Si", 0.1279, 0.187, 0.8343], ["Si", 0.3207, 0.881, 0.7843], ["O", 0.8474, 0.8837, 0.6749], ["O", 0.2839, 0.6956, 0.7132], ["O", 0.9204, 0.1036, 0.6582], ["Si", 0.2415, 0.6279, 0.4897], ["Si", 0.9122, 0.5015, 0.9375], ["O", 0.5073, 0.5431, 0.5707], ["In", 0.1321, 0.1252, 0.5301], ["Si", 0.9438, 0.8583, 0.5662], ["In", 0.3156, 0.0905, 0.8986], ["O", 0.7405, 0.4411, 0.656], ["O", 0.3357, 0.7258, 0.4782], ["O", 0.5787, 0.8972, 0.8658], ["Si", 0.0801, 0.8518, 0.6861], ["Si", 0.1594, 0.7182, 0.5722], ["O", 0.8756, 0.2914, 0.5359], ["O", 0.1511, 0.6421, 0.4539], ["O", 0.9412, 0.9133, 0.5228], ["O", 0.4391, 0.9094, 0.8044], ["Si", 0.4014, 0.1895, 0.8261], ["O", 0.5595, 0.0381, 0.7276], ["O", 0.7283, 0.1496, 0.5701], ["O", 0.373, 0.8971, 0.8964], ["O", 0.5355, 0.9962, 0.9344], ["O", 0.9051, 0.3983, 0.6085], ["O", 0.9867, 0.4681, 0.4988], ["O", 0.0425, 0.1977, 0.9357], ["O", 0.5563, 0.0852, 0.6181], ["O", 0.4947, 0.1666, 0.5215], ["O", 0.8278, 0.2825, 0.9013], ["O", 0.3651, 0.1369, 0.5799], ["O", 0.3165, 0.898, 0.5235], ["In", 0.6351, 0.0856, 0.6796], ["O", 0.0362, 0.3723, 0.7621], ["O", 0.6229, 0.0205, 0.8026], ["O", 0.2514, 0.6632, 0.9334], ["In", 0.765, 0.4051, 0.8662], ["O", 0.044, 0.7228, 0.6838], ["O", 0.575, 0.4101, 0.7029], ["In", 0.9366, 0.7529, 0.9053], ["O", 0.6051, 0.157, 0.4539], ["O", 0.1167, 0.4074, 0.6205], ["O", 0.745, 0.0239, 0.6366], ["O", 0.6598, 0.9363, 0.5732], ["Si", 0.5656, 0.6916, 0.7888], ["O", 0.6373, 0.8023, 0.8], ["O", 0.7684, 0.3629, 0.7316], ["O", 0.6135, 0.1515, 0.9804], ["O", 0.4408, 0.1888, 0.9391], ["O", 0.1822, 0.6681, 0.5293], ["In", 0.6363, 0.8824, 0.5193], ["O", 0.0866, 0.3048, 0.8488], ["O", 0.7722, 0.5629, 0.5928], ["O", 0.262, 0.1692, 0.8345], ["O", 0.7501, 0.0013, 0.4952], ["O", 0.5536, 0.6023, 0.4964], ["O", 0.8006, 0.4669, 0.9606], ["O", 0.4307, 0.3177, 0.8284], ["Si", 0.01, 0.1806, 0.6809], ["O", 0.1617, 0.5078, 0.8842], ["O", 0.6478, 0.6809, 0.9847]]}, "structure_after_r2scan": {"lattice_angstrom": [[12.012, 0.0, 0.0], [0.0, 12.012, 0.0], [0.0, 0.0, 34.236]], "sites_fractional": [["In", 0.0272, 0.0072, 0.4304], ["In", 0.2042, 0.2408, 0.4579], ["In", 0.0181, 0.5135, 0.4448], ["In", 0.2477, 0.7563, 0.4163], ["In", 0.5014, 0.0114, 0.4332], ["In", 0.744, 0.2531, 0.4306], ["In", 0.4567, 0.4965, 0.4592], ["In", 0.7715, 0.7701, 0.4265], ["P", 0.1275, 0.3736, 0.4017], ["As", 0.3608, 0.1478, 0.4006], ["P", 0.1201, 0.8818, 0.3822], ["As", 0.3908, 0.6104, 0.394], ["P", 0.615, 0.3917, 0.3983], ["As", 0.8792, 0.1251, 0.3924], ["P", 0.6244, 0.8818, 0.3918], ["As", 0.8811, 0.6126, 0.3953], ["In", 0.0086, 0.2559, 0.3522], ["In", 0.2592, 0.0152, 0.3505], ["In", 0.9961, 0.7424, 0.3484], ["In", 0.2466, 0.4943, 0.3528], ["In", 0.5049, 0.2569, 0.3546], ["In", 0.7499, 0.0039, 0.3489], ["In", 0.5059, 0.7482, 0.35], ["In", 0.7393, 0.4935, 0.3513], ["P", 0.125, 0.125, 0.307], ["As", 0.375, 0.375, 0.307], ["P", 0.125, 0.625, 0.307], ["As", 0.375, 0.875, 0.307], ["P", 0.625, 0.125, 0.307], ["As", 0.875, 0.375, 0.307], ["P", 0.625, 0.625, 0.307], ["As", 0.875, 0.875, 0.307], ["In", 0.004, 0.0, 0.2631], ["In", 0.246, 0.25, 0.2631], ["In", 0.004, 0.5, 0.2631], ["In", 0.246, 0.75, 0.2631], ["In", 0.504, 0.0, 0.2631], ["In", 0.746, 0.25, 0.2631], ["In", 0.504, 0.5, 0.2631], ["In", 0.746, 0.75, 0.2631], ["P", 0.125, 0.375, 0.2193], ["As", 0.375, 0.125, 0.2193], ["P", 0.125, 0.875, 0.2193], ["As", 0.375, 0.625, 0.2193], ["P", 0.625, 0.375, 0.2193], ["As", 0.875, 0.125, 0.2193], ["P", 0.625, 0.875, 0.2193], ["As", 0.875, 0.625, 0.2193], ["In", 0.004, 0.25, 0.1754], ["In", 0.246, 0.0, 0.1754], ["In", 0.004, 0.75, 0.1754], ["In", 0.246, 0.5, 0.1754], ["In", 0.504, 0.25, 0.1754], ["In", 0.746, 0.0, 0.1754], ["In", 0.504, 0.75, 0.1754], ["In", 0.746, 0.5, 0.1754], ["P", 0.125, 0.125, 0.1316], ["As", 0.375, 0.375, 0.1316], ["P", 0.125, 0.625, 0.1316], ["As", 0.375, 0.875, 0.1316], ["P", 0.625, 0.125, 0.1316], ["As", 0.875, 0.375, 0.1316], ["P", 0.625, 0.625, 0.1316], ["As", 0.875, 0.875, 0.1316], ["In", 0.0032, 0.9999, 0.0852], ["In", 0.2416, 0.2514, 0.0882], ["In", 0.0048, 0.4996, 0.0876], ["In", 0.25, 0.7427, 0.0877], ["In", 0.5079, 0.9975, 0.0889], ["In", 0.744, 0.2539, 0.0886], ["In", 0.4989, 0.506, 0.0889], ["In", 0.7414, 0.7596, 0.0871], ["P", 0.1222, 0.3723, 0.0414], ["As", 0.3649, 0.1113, 0.0486], ["P", 0.1214, 0.8578, 0.0466], ["As", 0.3828, 0.6279, 0.0395], ["P", 0.6235, 0.3852, 0.0463], ["As", 0.8831, 0.1475, 0.0439], ["P", 0.6336, 0.8956, 0.0397], ["As", 0.8772, 0.6333, 0.0465], ["In", 0.0217, 0.2421, 0.9914], ["In", 0.2357, 0.9917, 0.0036], ["In", 0.0128, 0.7313, 0.9972], ["In", 0.2729, 0.4713, 0.0029], ["In", 0.4994, 0.2444, 0.015], ["In", 0.7477, 0.0471, 0.998], ["In", 0.4925, 0.7858, 0.9991], ["In", 0.727, 0.5312, 0.0062], ["O", 0.0574, 0.2609, 0.5007], ["O", 0.9412, 0.9601, 0.8123], ["O", 0.0165, 0.4116, 0.9507], ["O", 0.6969, 0.2341, 0.6733], ["Si", 0.6715, 0.0415, 0.5956], ["Si", 0.4898, 0.4828, 0.6799], ["Si", 0.9859, 0.243, 0.7652], ["O", 0.6497, 0.7928, 0.6948], ["O", 0.2648, 0.7721, 0.5886], ["O", 0.4858, 0.3828, 0.9276], ["O", 0.2215, 0.9521, 0.8028], ["O", 0.9733, 0.1657, 0.7272], ["In", 0.247, 0.8254, 0.9322], ["O", 0.0785, 0.0691, 0.9977], ["O", 0.8443, 0.0881, 0.8666], ["O", 0.704, 0.3515, 0.5842], ["O", 0.4711, 0.6894, 0.8247], ["Si", 0.423, 0.4438, 0.5916], ["Si", 0.3669, 0.8528, 0.4835], ["Si", 0.5668, 0.9047, 0.818], ["Si", 0.5193, 0.4906, 0.9017], ["O", 0.5074, 0.7129, 0.7459], ["O", 0.8291, 0.6639, 0.6929], ["Si", 0.533, 0.7271, 0.7], ["O", 0.9754, 0.3015, 0.6714], ["In", 0.1001, 0.3328, 0.9052], ["Si", 0.7514, 0.6861, 0.5857], ["O", 0.4655, 0.4317, 0.6364], ["O", 0.1368, 0.0763, 0.4697], ["O", 0.3633, 0.3223, 0.9877], ["O", 0.1122, 0.0441, 0.5794], ["Si", 0.994, 0.4047, 0.6431], ["Si", 0.1911, 0.5123, 0.6195], ["Si", 0.7916, 0.1491, 0.9048], ["O", 0.9777, 0.5767, 0.7422], ["O", 0.893, 0.9405, 0.5965], ["O", 0.8764, 0.3215, 0.4588], ["Si", 0.5054, 0.89, 0.9041], ["O", 0.4721, 0.3324, 0.4739], ["Si", 0.2753, 0.5507, 0.9072], ["O", 0.0782, 0.1638, 0.7884], ["O", 0.9606, 0.6237, 0.9494], ["Si", 0.3822, 0.2154, 0.5451], ["Si", 0.5537, 0.2366, 0.4889], ["O", 0.3224, 0.8976, 0.7374], ["O", 0.3439, 0.0339, 0.6473], ["O", 0.299, 0.5062, 0.4865], ["O", 0.765, 0.7851, 0.488], ["In", 0.5207, 0.4457, 0.8083], ["O", 0.4449, 0.1411, 0.7833], ["O", 0.5393, 0.6088, 0.6767], ["O", 0.5971, 0.4562, 0.8658], ["Si", 0.839, 0.9042, 0.4888], ["O", 0.8671, 0.2413, 0.7869], ["O", 0.0605, 0.8044, 0.5712], ["O", 0.0716, 0.0818, 0.8582], ["Si", 0.9553, 0.6182, 0.6977], ["O", 0.2525, 0.6461, 0.8502], ["O", 0.268, 0.2608, 0.913], ["O", 0.6541, 0.1482, 0.9039], ["O", 0.227, 0.5511, 0.6621], ["O", 0.0304, 0.9212, 0.6498], ["Si", 0.7398, 0.2643, 0.5503], ["Si", 0.8908, 0.9691, 0.6432], ["O", 0.1811, 0.5035, 0.7367], ["O", 0.2098, 0.0002, 0.935], ["O", 0.5456, 0.7841, 0.9321], ["O", 0.4466, 0.7373, 0.547], ["O", 0.8903, 0.4993, 0.8904], ["O", 0.7305, 0.741, 0.6276], ["O", 0.4996, 0.8883, 0.4831], ["Si", 0.5608, 0.1229, 0.936], ["Si", 0.3146, 0.8122, 0.7015], ["O", 0.4403, 0.1081, 0.8609], ["In", 0.1769, 0.0281, 0.6336], ["Si", 0.3621, 0.8304, 0.5639], ["O", 0.0923, 0.538, 0.8076], ["O", 0.2714, 0.2198, 0.5177], ["O", 0.5966, 0.5768, 0.9253], ["Si", 0.9502, 0.0113, 0.855], ["O", 0.9775, 0.5171, 0.668], ["O", 0.4288, 0.9198, 0.5888], ["O", 0.0503, 0.8981, 0.7271], ["Si", 0.2675, 0.5576, 0.7067], ["O", 0.0578, 0.83, 0.9498], ["O", 0.4347, 0.8021, 0.68], ["O", 0.6467, 0.7003, 0.555], ["O", 0.6529, 0.2037, 0.7637], ["O", 0.2903, 0.7462, 0.7892], ["O", 0.0381, 0.6869, 0.8628], ["O", 0.211, 0.8535, 0.6738], ["Si", 0.5329, 0.6327, 0.5411], ["O", 0.284, 0.4491, 0.941], ["O", 0.9004, 0.8946, 0.4466], ["Si", 0.3689, 0.3183, 0.9391], ["Si", 0.7762, 0.4353, 0.611], ["Si", 0.697, 0.3556, 0.6914], ["O", 0.3652, 0.5256, 0.7957], ["O", 0.3812, 0.4866, 0.7075], ["Si", 0.7483, 0.2948, 0.7735], ["Si", 0.3457, 0.6455, 0.814], ["O", 0.8314, 0.075, 0.9439], ["O", 0.2971, 0.4908, 0.5917], ["Si", 0.4195, 0.0405, 0.6097], ["O", 0.9625, 0.9229, 0.8911], ["In", 0.0735, 0.9759, 0.7769], ["O", 0.4232, 0.3297, 0.5663], ["O", 0.327, 0.9048, 0.4428], ["Si", 0.0705, 0.4973, 0.763], ["Si", 0.5673, 0.0996, 0.7689], ["O", 0.7647, 0.7363, 0.9171], ["Si", 0.7646, 0.7667, 0.6724], ["O", 0.4007, 0.5443, 0.8884], ["Si", 0.9424, 0.3352, 0.4998], ["O", 0.8542, 0.7464, 0.5645], ["Si", 0.6529, 0.6949, 0.937], ["O", 0.6227, 0.5699, 0.7876], ["In", 0.0291, 0.018, 0.9402], ["O", 0.1172, 0.6112, 0.6007], ["Si", 0.124, 0.5956, 0.8489], ["O", 0.7071, 0.3673, 0.8102], ["O", 0.6627, 0.2846, 0.5118], ["O", 0.1299, 0.1431, 0.673], ["O", 0.3418, 0.8594, 0.9829], ["Si", 0.1268, 0.1848, 0.833], ["Si", 0.3189, 0.8773, 0.7845], ["O", 0.8428, 0.8759, 0.6742], ["O", 0.2824, 0.6878, 0.7155], ["O", 0.9164, 0.0939, 0.6586], ["Si", 0.2365, 0.6225, 0.4893], ["Si", 0.9149, 0.4965, 0.9374], ["O", 0.5038, 0.5338, 0.5708], ["In", 0.1224, 0.1208, 0.5297], ["Si", 0.9379, 0.8524, 0.5651], ["In", 0.3151, 0.0867, 0.899], ["O", 0.7398, 0.4392, 0.6566], ["O", 0.3298, 0.7216, 0.4787], ["O", 0.579, 0.8955, 0.8653], ["Si", 0.0775, 0.8451, 0.686], ["Si", 0.1535, 0.71, 0.5721], ["O", 0.8663, 0.2858, 0.5359], ["O", 0.1445, 0.641, 0.4541], ["O", 0.9356, 0.9096, 0.522], ["O", 0.4381, 0.9062, 0.8039], ["Si", 0.3994, 0.1879, 0.8253], ["O", 0.5577, 0.0372, 0.7271], ["O", 0.7192, 0.1421, 0.5693], ["O", 0.3735, 0.8899, 0.8958], ["O", 0.5333, 0.9913, 0.9344], ["O", 0.9049, 0.3988, 0.6082], ["O", 0.9802, 0.4654, 0.5003], ["O", 0.0378, 0.1923, 0.934], ["O", 0.5504, 0.0786, 0.6189], ["O", 0.4834, 0.1606, 0.5197], ["O", 0.8233, 0.2781, 0.9021], ["O", 0.3606, 0.1266, 0.5796], ["O", 0.3126, 0.8926, 0.5248], ["In", 0.6356, 0.0828, 0.6794], ["O", 0.0311, 0.368, 0.7617], ["O", 0.6212, 0.0189, 0.802], ["O", 0.2485, 0.6575, 0.9335], ["In", 0.7651, 0.4014, 0.8667], ["O", 0.0392, 0.7167, 0.6845], ["O", 0.5731, 0.4002, 0.7025], ["In", 0.9373, 0.7491, 0.9051], ["O", 0.602, 0.1557, 0.4543], ["O", 0.116, 0.4016, 0.6231], ["O", 0.7408, 0.0177, 0.6361], ["O", 0.6513, 0.9295, 0.5731], ["Si", 0.5648, 0.6887, 0.7888], ["O", 0.6356, 0.8002, 0.7995], ["O", 0.7678, 0.3623, 0.7323], ["O", 0.6123, 0.1487, 0.9798], ["O", 0.4395, 0.1842, 0.9382], ["O", 0.1799, 0.6572, 0.5299], ["In", 0.6341, 0.8706, 0.5195], ["O", 0.0816, 0.3012, 0.8477], ["O", 0.768, 0.5559, 0.591], ["O", 0.2606, 0.1733, 0.8317], ["O", 0.7426, 0.9936, 0.4947], ["O", 0.5455, 0.5979, 0.4967], ["O", 0.8025, 0.463, 0.9602], ["O", 0.4349, 0.3144, 0.8293], ["Si", 0.0038, 0.1735, 0.6811], ["O", 0.1609, 0.5019, 0.8839], ["O", 0.6526, 0.6824, 0.985]]}, "definitions": "The barrier for holes is the channel's valence edge less the insulator's, and that for electrons is the insulator's conduction edge less the channel's. By our own rule, the glass's valence edge passes over one filled level for every 20 anions, which in oxides usually puts it 0.2 to 0.7 eV under the highest, and with nitrogen can put it further. Its conduction edge passes over up to as many empty levels that are spread over fewer than ten atoms.", "run_times": ["r²SCAN and HSE06 on the channel's crystal in our DFT code (8 atoms): 118 s on 16 vCPUs (AMD EPYC).", "melt, quench and vibrations of the glass with PET-MAD, 6 runs (116 atoms): 4,463 to 4,695 s each on 4 vCPUs (AMD EPYC).", "r²SCAN relaxation of the glass in our DFT code, 6 runs (116 atoms): 132 to 743 s each on 16 vCPUs (AMD EPYC, Intel Xeon).", "levels of the glass in our DFT code, once with HSE06 and twice with dielectric-dependent PBE0, 6 runs (116 atoms): 223 to 407 s each on 16 vCPUs (AMD EPYC).", "melt and quench of the insulator on the channel with PET-MAD, 10 runs (274 atoms): 714 to 2,094 s each on 16 vCPUs (AMD EPYC, Intel Xeon).", "r²SCAN relaxation of the stack in our DFT code, 10 runs (274 atoms): 287 to 1,217 s each on 16 vCPUs (AMD EPYC, Intel Xeon)."]}